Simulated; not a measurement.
{"what": "the O 1s XPS line at a defect", "defect": "a dangling bond on O, backed by three Hf", "place": "1.5 Å into the amorphous HfO₂ from interface 2, monolayer MoS₂ over amorphous HfO₂", "stack": "amorphous HfO₂ on monolayer MoS₂", "series": ["XPS lines: the dangling bonds of one stack, in a stack of amorphous HfO₂ on monolayer MoS₂", "XPS lines: the dangling bond left at site 196 in a stack of amorphous HfO₂ on monolayer MoS₂, and in stacks of the same bonding, by the sheet's metal"], "model": "The clean cell has 198 atoms and is 12.7 × 11.0 Å in the plane. It repeats 6 Å of monolayer MoS₂ and 13 Å of amorphous HfO₂, with no vacuum. The periodic stack alternates unstrained monolayer MoS₂ with amorphous HfO₂, whose outermost O atoms are 11 Å apart, across van der Waals gaps. One S atom has a weak bond of 2.9 Å to an exposed Hf. The oxide's faces have 2.9 hydroxyl groups per nm². The oxide was melted and quenched alone, between flat walls, on the learned potential NEP89, and then annealed on the learned potential PET-MAD, while a restraint kept the film from polarising along the normal. This one was chosen from 8 that r²SCAN+rVV10 relaxed, by their energies, gaps, built-in fields and odd coordinations. r²SCAN+rVV10 aged it by keeping whichever of 252 local disturbances lowered it without ordering the glass further, and relaxed its atoms and its period. It is one model of many possible local structures.", "method": "XPS binding energies by ΔSCF in VASP 6.6.1, with plane waves to 420 eV and PAW potentials, in the screened hybrid HSE06, the meta-GGA r²SCAN and the GGA PBEsol, each self-consistent. A binding energy is the total energy with one core electron taken from one atom, less the ground state's, with the atoms held. The valence electrons relax about the hole. The hole is spherical and has no spin, and the other core electrons are frozen, so there are no multiplets, spin–orbit splittings, satellites or widths. The structures were relaxed beforehand in our DFT code's HSE06 with D3(BJ). The runs have the one k-point (¼, ¼, ¼). The electron leaves the cell, and the hole's periodic images are removed by this study's own solution of Komsa and Pasquarello's model, with the layers' calculated optical permittivities. That leaves a lone hole at its nearest interface, with the thick layer on each side going on for ever, and with any layer of under 8.5 Å between them as it is. No layer has free carriers. That model has 0.9 Å of vacuum on each side of the monolayer, which best fitted the calculated potential about holes in such stacks. The defect has the lowest form that a search found near its site, from starts that were built by rule or proposed by learned potentials. It's named as it was built, and its bonds show what it became. Only a few of the added and near atoms have a hole. Most near ones were picked for a bond to an added atom or for the largest change of their potential in our DFT code, so they aren't typical. Each charge has the spin that a search for lower electronic states found in our DFT code, and keeps it with the hole. Of the charges that stayed at the defect, those given are up to three that HSE06 has lowest as the Fermi level crosses the gap of monolayer MoS₂, with the one at its top, and the neutral one of a bare O vacancy. None under −4 was tried, and those over +4 only for some impurities and added protons. The defect's own images are removed by that model too, with static permittivities, and its cell is lined up with the clean stack at the far atoms. The PAW files are H, Hf_sv_GW, Mo_sv, O and S_GW. VASP's warning from BRMIX comes once, as a charged cell's run starts from neutral atoms' densities, and is harmless there. Where mixing didn't settle, a run went on by direct minimisation, and any error from FEXCP is that first try's.", "known_errors": "Against measurements, this study's HSE06 values (r²SCAN's at metals) were off on average by 0.32 eV (28.4%) in 55 shifts of atoms at interfaces or defects (with the right sign in 50 of the 51 of 0.3 eV or more), 0.33 eV (12.1%) in 16 shifts between layers (with the right sign in 16 of the 16 of 0.3 eV or more) and 0.42 eV (42% of a typical shift of 1 eV) in 38 lines counted from another element's or from a metal's Fermi level. Our marks are 25% with nine right signs in ten for each of the first two groups, and 0.5 eV for the third. By those, the first misses. Without GeO₂'s values, whose miss led us to change Ge's PAW file, the first group was 0.29 eV (26.6%) off, and the first misses. 49 more measured values have no calculated one. A measured peak's assignment to a bonding is itself often inferred, and some were measured on another shell, as Ga's and Ge's 3d. Of the shifts in the first two groups, O's 12 were 0.50 eV (32.1%) off. As a test of the frozen core, HSE06's shifts between gas molecules were set against all-electron ΔSCF in PySCF: O 1s was, on average over 15 shifts, 0.02 eV (1%) off. In r²SCAN, a cell of twice the area moved six shifts in three clean stacks by up to 0.04 eV (4% of a shift of 1 eV), and a 4 × 4 mesh of k-points by up to 0.01. A shift between two layers includes this model's interface dipole. Its error can only be judged from the band offsets, which have the functional's own error too. Over this study's defects the size checks average 0.02, 0.03 and 0.07 eV at charges 0, ±1 and ±2 (about 9, 3 and 6% of the initial-state changes), though far-reaching forms have none. At ±3 and ±4, where few have one, the correction for the defect's images averages 0.4 eV (25%). No higher charge has one, so those are the least sure. ", "notes": ["With the defect in charge +1, the defect has rebonded, and left the site at which it was built."], "conventions": "A shift is positive where the binding energy is higher, and counts from a layer's mean line in the clean stack: O 1s from that of the amorphous HfO₂. A mean line is that of the layer's regular inner atoms, with their mean initial state and the mean screening of up to three of them. A shift's initial-state part is that of the core's Kohn–Sham level in the ground state, and its final-state part is the rest, which comes from how the hole is screened. Each binding energy is calculated as a difference from the same line in a gas, and put on an absolute scale by the measured O 1s at 539.9 eV in H₂O (as given in Huang, J. Chem. Theory Comput., 20, 7990, 2024). A shift uses no measured value. The valence edge of monolayer MoS₂ is the lone sheet's, at the layer's middle in the clean stack, in each functional's own bands, and a crystal's includes spin–orbit coupling. Its distance from this cell's last filled level is our DFT code's, with r²SCAN's for PBEsol. A measurement from the Fermi level is higher by that level's height over the edge. An IAO charge is an atom's charge in our DFT code's intrinsic atomic orbitals, in HSE06, without the hole. Atoms keep their numbers in the clean stack. A depth counts from the plane that divides two layers, which an interface's own atoms can lie on either side of. Interface 1 is monolayer MoS₂ under amorphous HfO₂. Interface 2 is monolayer MoS₂ over amorphous HfO₂. Added atoms follow the last. A change is an atom's binding energy with the defect, less its own in the clean stack. Places in Å count from the defect's centre, with z across the layers. A size check is what a cell of twice the area, relaxed again, would add to a line's initial-state part, going by the potential at that atom in our DFT code's HSE06. The values don't include it.", "mean_lines_of_the_clean_stack": [{"line": "O 1s", "layer": "amorphous HfO₂", "inner_atoms": 63, "of_which_a_hole_counts_in_the_mean": 3, "shift_eV": "the zero", "O 1s binding energy from the valence edge of monolayer MoS₂, eV": {"HSE06": 528.33, "r²SCAN": 528.68, "PBEsol": 529.02}, "standard_deviation_of_their_initial_state_shifts_in_PBEsol_eV": 0.26, "slope_of_the_layer's_initial_state_shifts_along_z_in_PBEsol_eV_per_nm": 0.07, "part of the line that is screening by the other layers, in the continuum model, eV": 0.0}], "the_same_atoms_in_the_clean_stack": [{"atom": "O189", "place": "1.3 Å into the amorphous HfO₂ from interface 2", "bonds_angstrom": {"H196": 0.958, "Hf81": 2.167, "Hf82": 2.281, "Hf49": 2.608}, "iao_charge": -0.79, "O 1s shift, eV": {"HSE06": 1.22, "r²SCAN": 1.21, "PBEsol": 1.07}, "parts_of_PBEsol's_shift_eV": {"initial_state": 0.52, "final_state": 0.55}}, {"atom": "O131", "place": "2.4 Å into the amorphous HfO₂ from interface 2", "bonds_angstrom": {"Hf49": 1.995, "Hf62": 2.077, "Hf82": 2.222}, "bond_angles_degrees": [107, 114, 139], "iao_charge": -0.79, "O 1s shift, eV": {"HSE06": -0.45, "r²SCAN": -0.44, "PBEsol": -0.43}, "parts_of_PBEsol's_shift_eV": {"initial_state": -0.42, "final_state": -0.01}}], "with_the_defect": [{"charge": "+1", "net_spin_moment_mu_B": 0, "Fermi levels at which our DFT code's HSE06 has it lowest of the charges that stayed at the defect, in eV over the valence edge of monolayer MoS₂ where that layer comes nearest, in a gap of 2.12 eV": [0.0, 0.59], "place": "1.5 Å into the amorphous HfO₂ from interface 2", "new_bonds_angstrom": {"O131–O189": 1.46}, "broken_bonds_angstrom": {"Hf81–O189": 3.01}, "atoms_with_a_hole": [{"atom": "O189", "which": "0.0 Å from the defect's centre", "place": "1.5 Å into the amorphous HfO₂ from interface 2", "bonds_angstrom": {"O131": 1.463, "Hf49": 2.245, "Hf82": 2.257}, "bond_angles_degrees": [65, 72, 114], "iao_charge": -0.45, "O 1s shift, eV": {"HSE06": 2.81, "r²SCAN": 2.48, "PBEsol": 2.26}, "parts_of_PBEsol's_shift_eV": {"initial_state": 2.6, "final_state": -0.34}, "change_eV": {"HSE06": 1.59, "r²SCAN": 1.27, "PBEsol": 1.19}, "parts_of_PBEsol's_change_eV": {"initial_state": 2.07, "final_state": -0.88}, "size_check_eV": -0.03}, {"atom": "O131", "which": "1.5 Å from the defect's centre", "place": "2.4 Å into the amorphous HfO₂ from interface 2", "bonds_angstrom": {"O189": 1.463, "Hf49": 2.094, "Hf82": 2.285, "Hf62": 2.293}, "iao_charge": -0.42, "O 1s shift, eV": {"HSE06": 3.07, "r²SCAN": 2.81, "PBEsol": 2.64}, "parts_of_PBEsol's_shift_eV": {"initial_state": 2.8, "final_state": -0.16}, "change_eV": {"HSE06": 3.52, "r²SCAN": 3.26, "PBEsol": 3.07}, "parts_of_PBEsol's_change_eV": {"initial_state": 3.22, "final_state": -0.15}, "size_check_eV": -0.02}], "near_atoms_angstrom": {"O189": [0.0, 0.0, 0.0], "O131": [-0.36, 1.1, -0.89], "Hf49": [-1.5, -0.51, -1.59], "Hf82": [1.91, 0.89, -0.8], "O142": [1.49, -0.6, -2.23], "H197": [-2.66, 0.86, 0.5], "O109": [-2.87, 0.07, 0.01], "O96": [-0.58, -2.36, -1.62], "Hf81": [1.75, -2.21, -1.05], "S47": [0.83, 0.28, 2.99], "O136": [3.02, -0.86, -0.14], "O125": [1.29, 2.92, 0.04], "Hf62": [-0.71, 3.34, -0.49], "O97": [0.66, -3.49, 0.18], "O103": [1.77, 2.2, -2.32], "H195": [-2.65, -2.47, 0.98], "O115": [-2.74, 1.01, -2.42]}, "PBEsol's initial-state changes of the near atoms' lines, with no hole, eV": {"O189 1s": 2.07, "O131 1s": 3.22, "Hf49 4f": 0.18, "Hf82 4f": 0.11, "O142 1s": 0.21, "O109 1s": 0.16, "O96 1s": 0.45, "Hf81 4f": 0.37, "S47 2p": -0.03, "O136 1s": 0.58, "O125 1s": 0.34, "Hf62 4f": 0.51, "O97 1s": 0.32, "O103 1s": 0.21, "O115 1s": 0.22}}, {"charge": "−1", "net_spin_moment_mu_B": 0, "Fermi levels at which our DFT code's HSE06 has it lowest of the charges that stayed at the defect, in eV over the valence edge of monolayer MoS₂ where that layer comes nearest, in a gap of 2.12 eV": [0.6, 2.12], "place": "1.5 Å into the amorphous HfO₂ from interface 2", "atoms_with_a_hole": [{"atom": "O189", "which": "0.0 Å from the defect's centre", "place": "1.5 Å into the amorphous HfO₂ from interface 2", "bonds_angstrom": {"Hf81": 2.069, "Hf82": 2.149, "Hf49": 2.237}, "bond_angles_degrees": [90, 100, 106], "iao_charge": -0.82, "O 1s shift, eV": {"HSE06": -1.24, "r²SCAN": -1.23, "PBEsol": -1.16}, "parts_of_PBEsol's_shift_eV": {"initial_state": -0.95, "final_state": -0.21}, "change_eV": {"HSE06": -2.46, "r²SCAN": -2.44, "PBEsol": -2.23}, "parts_of_PBEsol's_change_eV": {"initial_state": -1.48, "final_state": -0.75}, "size_check_eV": 0.02}, {"atom": "O131", "which": "2.4 Å from the defect's centre", "place": "2.6 Å into the amorphous HfO₂ from interface 2", "bonds_angstrom": {"Hf49": 1.978, "Hf62": 2.048, "Hf82": 2.201}, "bond_angles_degrees": [107, 109, 143], "iao_charge": -0.76, "O 1s shift, eV": {"HSE06": -0.67, "r²SCAN": -0.65, "PBEsol": -0.6}, "parts_of_PBEsol's_shift_eV": {"initial_state": -0.62, "final_state": 0.02}, "change_eV": {"HSE06": -0.22, "r²SCAN": -0.2, "PBEsol": -0.17}, "parts_of_PBEsol's_change_eV": {"initial_state": -0.2, "final_state": 0.03}, "size_check_eV": -0.06}], "near_atoms_angstrom": {"O189": [0.0, 0.0, 0.0], "Hf81": [1.18, -1.43, -0.92], "Hf82": [1.29, 1.55, -0.75], "Hf49": [-1.77, 0.28, -1.33], "O131": [-0.84, 2.0, -1.05], "O96": [-1.05, -1.69, -1.61], "O142": [1.17, 0.11, -2.29], "O136": [2.68, -0.13, -0.11], "O97": [0.25, -2.97, 0.14], "S47": [0.3, 0.96, 3.03], "O109": [-3.27, 0.93, 0.1], "H197": [-3.12, 1.85, 0.37], "H195": [-3.06, -1.81, 1.05], "S37": [-1.29, -1.8, 3.04], "O125": [0.81, 3.68, 0.11], "H198": [0.63, -3.77, 0.52], "O103": [1.28, 2.95, -2.28]}, "PBEsol's initial-state changes of the near atoms' lines, with no hole, eV": {"O189 1s": -1.48, "Hf81 4f": -0.34, "Hf82 4f": -0.33, "Hf49 4f": -0.25, "O131 1s": -0.2, "O96 1s": -0.13, "O142 1s": -0.38, "O136 1s": -0.26, "O97 1s": -0.24, "S47 2p": -0.21, "O109 1s": -0.12, "S37 2p": -0.15, "O125 1s": -0.13, "O103 1s": -0.22}}], "agreement_of_the_functionals_on_the_changes": {"margin": 0.1, "all methods": {"on_each_atom's_sign": {"agree": 4, "disagree": 0}, "on_each_pair's_order": {"agree": 6, "disagree": 0}}, "r²SCAN against HSE06": {"on_each_atom's_sign": {"agree": 4, "disagree": 0}, "on_each_pair's_order": {"agree": 6, "disagree": 0}, "mean_difference": -0.135, "mean_absolute_difference_as_percent_of_the_mean_size": 8.0, "mean_absolute_difference_in_changes_between_atoms_as_percent_of_their_mean_size": 6.6}, "PBEsol against HSE06": {"on_each_atom's_sign": {"agree": 4, "disagree": 0}, "on_each_pair's_order": {"agree": 6, "disagree": 0}, "mean_difference": -0.143, "mean_absolute_difference_as_percent_of_the_mean_size": 14.5, "mean_absolute_difference_in_changes_between_atoms_as_percent_of_their_mean_size": 12.6}}, "median minutes for one hole on 32 CPUs, with each functional starting from the last one's orbitals": {"PBEsol": 3.2, "r²SCAN": 4.6, "HSE06": 52.9}, "run_times": ["single points of the ground state in VASP, in PBEsol, then r²SCAN, then HSE06, 3 runs (197 to 198 atoms): 2,274 to 3,165 s each on 32 vCPUs (AMD EPYC).", "single points with a core hole in VASP, in PBEsol, then r²SCAN, then HSE06, 9 runs (197 to 198 atoms): 1,577 to 10,415 s each on 32 vCPUs (AMD EPYC, Intel Xeon)."]}